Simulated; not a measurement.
{"material": "LaPt₅ on SiGe(001)", "family": "metallic compounds on silicon and germanium", "design": {"semiconductor": "SiGe", "face": "(001)", "contact": "LaPt5"}, "name": "LaPt₅ on SiGe(001)", "semiconductor": "SiGe", "semiconductor_face": "(001)", "contact": "LaPt5", "contact_structure": "relaxed from COD 1523073", "contact_space_group": "P6/mmm", "spin": "none, so any magnetic order is left out", "terminating_element": null, "segregated_element": null, "method": "Periodic cells of alternating semiconductor and contact, each with two interfaces and its own orientation of the contact, which takes the strain. The learned potential PET-MAD chose each cell's endings and arrangement. Our DFT code then relaxed all but the semiconductor's middle in r²SCAN (PAW, 480 eV). A barrier joins r²SCAN's Fermi level to the bulk's HSE06 band edges through the electrostatic potential in that middle, with spin–orbit coupling in the valence edge. It and the interface energy are means of the cell's two interfaces. The interface energy is against the bulk semiconductor and the strained contact, whose strain energy is the learned potential's, at the chemical potentials given, which are in the middle of any range that is left free, and against the pure element for any added atoms. That with no reservoir has each cell at the potentials that favour it least, of those that the two crystals allow. A relaxation has settled once its forces are under 0.12 eV/Å and the next step promises under 0.03 eV, or once they are under 0.35 eV/Å and two steps have gained under 0.03 eV.", "check_against_measurements": {"summary": "This method failed its comparison with measurements on such contacts. Against published barriers of 12 compound contacts on Si and Ge, half of them sputtered nitrides and most with one reading, it was 0.30 eV off (root mean square). The difference between two contacts was 0.36 eV off, which is worse than the 0.26 eV of predicting none, and had the right sign in only 7 of 18 pairs that differ by 0.2 eV or more. Three of the nitrides, including the worst miss, had an amorphous layer at the interface, which the calculation lacks, but it fails without them too. SiGe and interface energies are unchecked. So these values are this method's, and aren't known to be a real contact's.", "properties": {}}, "notes": ["every interface is clean and at 0 K; the search lets the outer 3 to 4 Å of each crystal mix, which for a reactive metal can take up most or all of the contact, as that may be only 11 Å thick", "the search is short and can miss the lowest arrangement, and the barriers have no image lowering or band bending", "the k-mesh is shifted to leave out the zone's centre, so states at a band's very edge aren't sampled; a negative barrier means that the Fermi level lies in the band, and its size is rough", "VASP supplied the band edges' small steps from the k-mesh to the true extrema, and the spin–orbit shift", "SiGe is an ordered crystal, which stands for the alloy with equal parts"], "caution": "Some of these results are doubtful; see the notes after them.", "electron_barrier_eV": 0.76, "hole_barrier_eV": 0.27, "hse06_band_gap_eV": 1.03, "interface_energy_J_per_m2": -0.67, "interface_energy_with_no_reservoir_J_per_m2": -0.39, "values_are": "means over the cells", "cells_without_a_result": 0, "barrier_standard_error_eV": 0.07, "barrier_standard_error_is": "from the 0.14 eV by which such a contact's cells usually scatter", "chemical_potentials_against_the_elements_eV": {"Si": 0.01, "Ge": 0.01, "La": -2.53, "Pt": -0.5}, "cells": [{"contact_face": "(0001)", "contact_strains_percent": [2.2, -1.7], "area_angstrom2": 76.9, "formula": "Ge43La9Pt51Si46", "electron_barrier_eV": 0.72, "hole_barrier_eV": 0.32, "interface_energy_J_per_m2": -0.53, "rough_electron_barriers_at_the_semiconductors_upper_and_lower_faces_from_the_field_in_its_middle_eV": [0.6, 0.84], "depth_of_the_deepest_atom_whose_bonding_differs_from_the_bulks_angstrom": 4.3, "k_mesh": [6, 2, 1], "largest_force_eV_per_angstrom": 0.1, "relaxation_settled": true, "thickest_mixed_layer_angstrom": 3.4, "contact_atoms": 60, "contact_atoms_over_3.6_angstrom_from_the_semiconductors": 27, "structure_from_the_learned_potential": {"lattice_angstrom": [[3.921, 3.921, 0.0], [-11.762, 7.841, 0.0], [-6.435, 3.018, 37.602]], "species": ["La", "La", "La", "Pt", "Pt", "Pt", "Pt", "Pt", "Pt", "Si", "Ge", "Si", "Si", "Si", "Ge", "Si", "Ge", "Pt", "Pt", "Pt", "Pt", "Pt", "Pt", "Ge", "Ge", "Ge", "Ge", "Si", "Si", "Si", "Si", "Si", "Ge", "Ge", "Ge", "Ge", "Ge", "Si", "Si", "Si", "Si", "Si", "Ge", "Ge", "Ge", "Ge", "Ge", "Si", "Si", "Si", "Si", "Si", "Ge", "Ge", "Ge", "Ge", "Ge", "Si", "Si", "Si", "Si", "Si", "Ge", "Ge", "Ge", "Ge", "Ge", "Si", "Si", "Si", "Si", "Si", "Ge", "Ge", "Ge", "Ge", "Ge", "Si", "Si", "Si", "Si", "Si", "Ge", "Ge", "Ge", "Ge", "Ge", "Si", "Si", "Si", "Si", "Si", "Ge", "Pt", "Ge", "Ge", "Ge", "Ge", "Ge", "Pt", "Pt", "Pt", "Pt", "Pt", "Pt", "Pt", "Si", "Pt", "Si", "Si", "Si", "Si", "Si", "Pt", "Pt", "Pt", "Pt", "Pt", "Pt", "La", "La", "La", "Pt", "Pt", "Pt", "Pt", "Pt", "Pt", "Pt", "Pt", "Pt", "La", "La", "La", "Pt", "Pt", "Pt", "Pt", "Pt", "Pt", "Pt", "Pt", "Pt", "Pt", "Pt", "Pt", "Pt", "Pt", "Pt"], "cartesian_positions_angstrom": [[-5.549, 9.858, -15.526], [-4.18, 4.63, -15.352], [1.102, 3.407, -15.258], [0.258, 0.418, -14.873], [-8.579, 9.042, -14.849], [-6.363, 6.793, -14.718], [-1.34, 5.531, -14.673], [-1.902, 2.4, -14.711], [-3.283, 7.876, -14.597], [0.409, 5.771, -13.087], [-8.246, 7.496, -13.074], [-7.825, 10.533, -13.247], [-5.925, 5.365, -12.836], [-1.81, 3.959, -12.881], [-5.045, 7.958, -12.891], [-0.405, 1.5, -12.901], [-2.389, 6.673, -12.608], [-4.074, 3.952, -12.04], [0.291, 3.696, -11.874], [-5.944, 10.025, -11.931], [-6.806, 6.935, -11.19], [3.103, 3.588, -11.286], [-3.953, 6.448, -10.658], [0.009, 5.832, -10.424], [-7.74, 9.17, -10.288], [-0.083, 1.836, -10.277], [-3.932, 8.904, -10.072], [-2.129, 5.934, -9.234], [2.0, 2.023, -9.155], [-5.667, 5.977, -9.069], [-5.87, 9.728, -8.9], [-2.038, 1.984, -8.957], [-1.912, 7.841, -7.725], [-9.767, 7.885, -7.67], [-2.006, 4.018, -7.684], [1.946, 3.915, -7.621], [-5.888, 7.786, -7.499], [0.016, 0.001, -6.266], [-3.857, 7.845, -6.251], [-7.866, 7.833, -6.21], [-0.039, 3.926, -6.264], [-3.929, 3.928, -6.258], [0.0, 1.96, -4.852], [-7.841, 5.881, -4.852], [-7.841, 9.802, -4.852], [0.0, 5.881, -4.852], [-3.921, 5.881, -4.852], [-5.881, 9.802, -3.465], [-1.96, 5.881, -3.465], [-5.881, 5.881, -3.465], [1.96, 1.96, -3.465], [-1.96, 1.96, -3.465], [-9.802, 7.841, -2.079], [-5.881, 3.921, -2.079], [-5.881, 7.841, -2.079], [1.96, 3.921, -2.079], [-1.96, 3.921, -2.079], [-3.921, 7.841, -0.693], [0.0, 3.921, -0.693], [-3.921, 3.921, -0.693], [-7.841, 7.841, -0.693], [0.0, 0.0, -0.693], [-7.841, 5.881, 0.693], [0.0, 5.881, 0.693], [-3.921, 5.881, 0.693], [-7.841, 9.802, 0.693], [0.0, 1.96, 0.693], [-1.96, 5.881, 2.079], [1.96, 1.96, 2.079], [-1.96, 1.96, 2.079], [-5.881, 5.881, 2.079], [-5.881, 9.802, 2.079], [-5.881, 3.921, 3.465], [1.96, 3.921, 3.465], [-1.96, 3.921, 3.465], [-5.881, 7.841, 3.465], [-9.802, 7.841, 3.465], [0.0, 3.921, 4.852], [-7.841, 7.841, 4.852], [0.0, 0.0, 4.852], [-3.921, 3.921, 4.852], [-3.921, 7.841, 4.852], [-0.189, 5.896, 6.198], [-7.697, 9.77, 6.216], [0.095, 1.979, 6.23], [-3.962, 5.871, 6.275], [-7.83, 5.883, 6.233], [2.094, 1.894, 7.517], [-5.928, 5.872, 7.649], [-5.807, 9.61, 7.663], [-2.071, 5.856, 7.825], [-2.71, 2.26, 8.077], [2.236, 3.993, 8.594], [-0.472, 2.296, 8.633], [-6.054, 3.989, 9.083], [-5.818, 7.705, 9.177], [-9.717, 7.346, 9.337], [-0.405, 4.683, 9.367], [-3.328, 4.172, 9.428], [-9.781, 9.696, 9.969], [-0.262, 0.203, 10.64], [-3.874, 7.324, 10.816], [-7.744, 7.712, 10.802], [-1.569, 3.429, 11.255], [-4.926, 4.67, 11.356], [-0.169, 5.944, 11.538], [-7.118, 5.574, 11.634], [-6.108, 10.499, 11.752], [0.465, 2.202, 11.907], [-8.476, 9.952, 11.958], [-5.705, 8.246, 11.974], [1.864, 4.815, 12.014], [-2.629, 5.536, 12.031], [-2.299, 7.267, 13.557], [-7.456, 8.574, 13.644], [1.922, 2.915, 13.705], [-4.392, 9.428, 13.664], [-3.278, 3.985, 13.659], [-1.024, 2.012, 13.783], [-5.258, 6.313, 14.318], [-0.275, 4.985, 14.413], [-10.586, 7.718, 14.409], [-4.748, 3.736, 15.99], [0.494, 2.446, 16.137], [-6.019, 9.017, 16.043], [2.458, 4.401, 16.074], [-7.938, 7.05, 16.007], [-2.788, 5.712, 15.962], [-2.156, 3.067, 16.062], [-8.644, 9.642, 16.012], [-3.41, 8.354, 15.975], [-0.168, 5.071, 18.244], [-10.608, 7.698, 18.336], [-5.408, 6.415, 18.314], [-1.043, 2.01, 18.308], [-7.582, 8.577, 18.299], [-2.351, 7.237, 18.204], [-3.226, 4.245, 18.226], [2.054, 2.897, 18.31], [-4.532, 9.48, 18.256], [-4.74, 3.784, 20.418], [0.496, 2.431, 20.543], [-6.046, 8.994, 20.56], [2.439, 4.41, 20.534], [-7.988, 7.033, 20.548], [-2.796, 5.747, 20.447], [-2.138, 3.1, 20.483], [-8.668, 9.651, 20.582], [-3.422, 8.364, 20.438]]}, "structure_relaxed_in_r2scan": {"lattice_angstrom": [[3.921, 3.921, 0.0], [-11.762, 7.841, 0.0], [-6.422, 3.017, 37.585]], "species": ["La", "La", "La", "Pt", "Pt", "Pt", "Pt", "Pt", "Pt", "Si", "Ge", "Si", "Si", "Si", "Ge", "Si", "Ge", "Pt", "Pt", "Pt", "Pt", "Pt", "Pt", "Ge", "Ge", "Ge", "Ge", "Si", "Si", "Si", "Si", "Si", "Ge", "Ge", "Ge", "Ge", "Ge", "Si", "Si", "Si", "Si", "Si", "Ge", "Ge", "Ge", "Ge", "Ge", "Si", "Si", "Si", "Si", "Si", "Ge", "Ge", "Ge", "Ge", "Ge", "Si", "Si", "Si", "Si", "Si", "Ge", "Ge", "Ge", "Ge", "Ge", "Si", "Si", "Si", "Si", "Si", "Ge", "Ge", "Ge", "Ge", "Ge", "Si", "Si", "Si", "Si", "Si", "Ge", "Ge", "Ge", "Ge", "Ge", "Si", "Si", "Si", "Si", "Si", "Ge", "Pt", "Ge", "Ge", "Ge", "Ge", "Ge", "Pt", "Pt", "Pt", "Pt", "Pt", "Pt", "Pt", "Si", "Pt", "Si", "Si", "Si", "Si", "Si", "Pt", "Pt", "Pt", "Pt", "Pt", "Pt", "La", "La", "La", "Pt", "Pt", "Pt", "Pt", "Pt", "Pt", "Pt", "Pt", "Pt", "La", "La", "La", "Pt", "Pt", "Pt", "Pt", "Pt", "Pt", "Pt", "Pt", "Pt", "Pt", "Pt", "Pt", "Pt", "Pt", "Pt"], "cartesian_positions_angstrom": [[-5.564, 9.854, -15.51], [-4.189, 4.654, -15.384], [1.108, 3.404, -15.241], [0.24, 0.427, -14.858], [-8.584, 9.046, -14.837], [-6.364, 6.796, -14.751], [-1.305, 5.534, -14.707], [-1.922, 2.437, -14.717], [-3.265, 7.879, -14.651], [0.392, 5.809, -13.077], [-8.235, 7.479, -13.063], [-7.82, 10.532, -13.236], [-5.949, 5.379, -12.836], [-1.868, 4.015, -12.906], [-5.017, 7.894, -12.89], [-0.456, 1.516, -12.901], [-2.388, 6.716, -12.625], [-4.096, 3.962, -12.043], [0.237, 3.721, -11.908], [-5.94, 9.96, -12.015], [-6.825, 6.931, -11.168], [3.014, 3.615, -11.346], [-3.958, 6.451, -10.641], [-0.02, 5.839, -10.42], [-7.687, 9.221, -10.255], [-0.057, 1.848, -10.302], [-3.953, 8.917, -10.082], [-2.152, 5.93, -9.215], [2.013, 1.945, -9.118], [-5.667, 5.991, -9.055], [-5.872, 9.716, -8.823], [-2.028, 1.983, -8.976], [-1.914, 7.845, -7.723], [-9.764, 7.853, -7.63], [-1.997, 4.013, -7.688], [1.948, 3.9, -7.649], [-5.867, 7.768, -7.463], [0.002, -0.001, -6.258], [-3.845, 7.845, -6.231], [-7.854, 7.835, -6.19], [-0.029, 3.924, -6.27], [-3.919, 3.925, -6.254], [0.0, 1.96, -4.852], [-7.841, 5.881, -4.852], [-7.841, 9.802, -4.852], [0.0, 5.881, -4.852], [-3.921, 5.881, -4.852], [-5.881, 9.802, -3.465], [-1.96, 5.881, -3.465], [-5.881, 5.881, -3.465], [1.96, 1.96, -3.465], [-1.96, 1.96, -3.465], [-9.802, 7.841, -2.079], [-5.881, 3.921, -2.079], [-5.881, 7.841, -2.079], [1.96, 3.921, -2.079], [-1.96, 3.921, -2.079], [-3.921, 7.841, -0.693], [0.0, 3.921, -0.693], [-3.921, 3.921, -0.693], [-7.841, 7.841, -0.693], [0.0, 0.0, -0.693], [-7.841, 5.881, 0.693], [0.0, 5.881, 0.693], [-3.921, 5.881, 0.693], [-7.841, 9.802, 0.693], [0.0, 1.96, 0.693], [-1.96, 5.881, 2.079], [1.96, 1.96, 2.079], [-1.96, 1.96, 2.079], [-5.881, 5.881, 2.079], [-5.881, 9.802, 2.079], [-5.881, 3.921, 3.465], [1.96, 3.921, 3.465], [-1.96, 3.921, 3.465], [-5.881, 7.841, 3.465], [-9.802, 7.841, 3.465], [0.0, 3.921, 4.852], [-7.841, 7.841, 4.852], [0.0, 0.0, 4.852], [-3.921, 3.921, 4.852], [-3.921, 7.841, 4.852], [-0.176, 5.889, 6.184], [-7.692, 9.772, 6.211], [0.121, 1.983, 6.23], [-3.947, 5.865, 6.294], [-7.819, 5.887, 6.232], [2.109, 1.857, 7.5], [-5.922, 5.86, 7.664], [-5.801, 9.625, 7.659], [-2.033, 5.841, 7.809], [-2.679, 2.259, 8.043], [2.238, 3.977, 8.561], [-0.467, 2.309, 8.639], [-6.03, 3.96, 9.079], [-5.803, 7.714, 9.168], [-9.681, 7.464, 9.222], [-0.413, 4.679, 9.345], [-3.347, 4.07, 9.505], [-9.797, 9.745, 10.0], [-0.25, 0.21, 10.624], [-3.863, 7.347, 10.797], [-7.728, 7.742, 10.78], [-1.589, 3.503, 11.332], [-4.973, 4.684, 11.394], [-0.124, 5.974, 11.492], [-7.15, 5.619, 11.63], [-6.073, 10.502, 11.687], [0.449, 2.202, 11.894], [-8.449, 9.986, 11.948], [-5.703, 8.25, 11.964], [1.903, 4.856, 12.008], [-2.637, 5.603, 12.027], [-2.306, 7.267, 13.622], [-7.484, 8.582, 13.641], [1.926, 2.904, 13.683], [-4.426, 9.419, 13.666], [-3.282, 4.03, 13.666], [-1.004, 2.03, 13.801], [-5.272, 6.315, 14.32], [-0.273, 5.005, 14.36], [-10.586, 7.688, 14.403], [-4.753, 3.729, 16.022], [0.494, 2.462, 16.123], [-6.025, 9.008, 16.035], [2.456, 4.405, 16.038], [-7.954, 7.046, 16.006], [-2.796, 5.71, 15.935], [-2.161, 3.072, 16.044], [-8.647, 9.635, 15.982], [-3.407, 8.366, 15.982], [-0.155, 5.076, 18.236], [-10.612, 7.701, 18.289], [-5.438, 6.392, 18.298], [-1.062, 2.04, 18.286], [-7.589, 8.574, 18.288], [-2.414, 7.216, 18.202], [-3.206, 4.262, 18.219], [2.083, 2.898, 18.272], [-4.546, 9.461, 18.258], [-4.747, 3.774, 20.393], [0.504, 2.444, 20.505], [-6.042, 8.974, 20.57], [2.453, 4.41, 20.487], [-8.007, 7.03, 20.531], [-2.795, 5.742, 20.461], [-2.149, 3.092, 20.483], [-8.658, 9.658, 20.547], [-3.413, 8.367, 20.439]]}}, {"contact_face": "(10-10)", "contact_strains_percent": [2.7, -5.8], "area_angstrom2": 92.2, "formula": "Ge48La12Pt70Si56", "electron_barrier_eV": 0.66, "hole_barrier_eV": 0.37, "interface_energy_J_per_m2": -0.68, "rough_electron_barriers_at_the_semiconductors_upper_and_lower_faces_from_the_field_in_its_middle_eV": [0.58, 0.74], "depth_of_the_deepest_atom_whose_bonding_differs_from_the_bulks_angstrom": 5.5, "k_mesh": [4, 4, 1], "largest_force_eV_per_angstrom": 0.052, "relaxation_settled": true, "thickest_mixed_layer_angstrom": 3.9, "contact_atoms": 82, "contact_atoms_over_3.6_angstrom_from_the_semiconductors": 40, "structure_from_the_learned_potential": {"lattice_angstrom": [[3.921, 7.841, 0.0], [-7.841, 7.841, 0.0], [-4.576, 1.708, 39.35]], "species": ["La", "La", "La", "La", "Pt", "Pt", "Pt", "Pt", "Pt", "Pt", "Si", "Pt", "Pt", "Si", "Si", "Pt", "Si", "Si", "Pt", "Si", "Ge", "Pt", "Pt", "Ge", "Ge", "Pt", "Pt", "Ge", "Ge", "Pt", "Pt", "Ge", "Si", "Si", "Si", "Si", "Si", "Si", "Ge", "Ge", "Ge", "Ge", "Ge", "Ge", "Si", "Si", "Si", "Si", "Si", "Si", "Ge", "Ge", "Ge", "Ge", "Ge", "Ge", "Si", "Si", "Si", "Si", "Si", "Si", "Ge", "Ge", "Ge", "Ge", "Ge", "Ge", "Si", "Si", "Si", "Si", "Si", "Si", "Ge", "Ge", "Ge", "Ge", "Ge", "Ge", "Si", "Si", "Si", "Si", "Si", "Si", "Ge", "Ge", "Ge", "Ge", "Ge", "Ge", "Si", "Si", "Si", "Si", "Si", "Si", "Ge", "Ge", "Ge", "Ge", "Ge", "Ge", "Si", "Si", "Si", "Si", "Si", "Si", "Pt", "Ge", "Ge", "Ge", "Ge", "Ge", "Ge", "Si", "Pt", "Pt", "Si", "Pt", "Pt", "Pt", "Pt", "Pt", "Si", "Si", "Pt", "Si", "Pt", "Si", "Si", "Si", "Pt", "Pt", "Pt", "Pt", "Pt", "Pt", "Pt", "Pt", "La", "La", "La", "La", "Pt", "Pt", "Pt", "Pt", "Pt", "Pt", "Pt", "Pt", "Pt", "Pt", "Pt", "Pt", "Pt", "Pt", "Pt", "Pt", "La", "La", "La", "La", "Pt", "Pt", "Pt", "Pt", "Pt", "Pt", "Pt", "Pt", "Pt", "Pt", "Pt", "Pt", "Pt", "Pt", "Pt", "Pt", "Pt", "Pt", "Pt", "Pt"], "cartesian_positions_angstrom": [[-2.085, 12.156, -15.303], [-4.061, 8.189, -15.249], [-1.051, 2.339, -15.241], [0.854, 6.373, -15.087], [-2.636, 5.274, -15.118], [-3.571, 15.036, -15.157], [-0.759, 9.199, -15.013], [-5.522, 11.105, -14.917], [-4.197, 13.038, -13.211], [-1.679, 7.318, -13.081], [-4.036, 10.649, -13.016], [0.085, 11.169, -13.145], [2.721, 8.009, -12.99], [-3.357, 5.641, -12.964], [-6.638, 7.276, -13.016], [-1.137, 4.449, -12.873], [1.254, 4.066, -12.834], [-1.773, 9.687, -12.887], [-6.062, 9.551, -12.475], [-1.936, 2.254, -12.117], [0.404, 7.744, -11.78], [-1.561, 13.311, -12.02], [1.896, 5.829, -11.071], [-3.229, 7.342, -10.967], [-3.732, 12.259, -10.841], [-3.855, 9.795, -10.587], [-0.021, 9.955, -10.587], [-0.254, 4.761, -10.511], [3.472, 7.724, -10.602], [-5.825, 7.64, -10.312], [-0.119, 2.281, -10.35], [-4.21, 4.528, -10.087], [-5.831, 9.916, -9.192], [-2.113, 5.796, -9.205], [-1.954, 9.758, -9.147], [-2.76, 13.681, -8.93], [1.815, 9.858, -9.068], [2.56, 5.909, -8.802], [-1.955, 7.793, -7.721], [-5.875, 7.942, -7.659], [-1.973, 11.697, -7.652], [1.942, 7.913, -7.605], [-5.816, 11.749, -7.588], [-1.999, 3.929, -7.602], [-0.002, 0.034, -6.261], [0.003, 3.93, -6.272], [-0.033, 7.821, -6.263], [-3.95, 3.932, -6.238], [-3.905, 7.823, -6.296], [-3.892, 11.746, -6.206], [0.0, 1.96, -4.852], [0.0, 5.881, -4.852], [0.0, 9.802, -4.852], [-3.921, 5.881, -4.852], [-3.921, 9.802, -4.852], [-3.921, 13.722, -4.852], [-1.96, 13.722, -3.465], [-5.881, 9.802, -3.465], [1.96, 5.881, -3.465], [1.96, 9.802, -3.465], [-1.96, 5.881, -3.465], [-1.96, 9.802, -3.465], [-5.881, 7.841, -2.079], [1.96, 3.921, -2.079], [1.96, 7.841, -2.079], [-1.96, 3.921, -2.079], [-1.96, 7.841, -2.079], [-1.96, 11.762, -2.079], [-3.921, 3.921, -0.693], [-3.921, 7.841, -0.693], [-3.921, 11.762, -0.693], [0.0, 0.0, -0.693], [0.0, 3.921, -0.693], [0.0, 7.841, -0.693], [-3.921, 5.881, 0.693], [-3.921, 9.802, 0.693], [-3.921, 13.722, 0.693], [0.0, 1.96, 0.693], [0.0, 5.881, 0.693], [0.0, 9.802, 0.693], [1.96, 9.802, 2.079], [-1.96, 5.881, 2.079], [-1.96, 9.802, 2.079], [-5.881, 5.881, 2.079], [-5.881, 9.802, 2.079], [1.96, 5.881, 2.079], [-1.96, 3.921, 3.465], [-1.96, 7.841, 3.465], [-1.96, 11.762, 3.465], [-5.881, 7.841, 3.465], [1.96, 3.921, 3.465], [1.96, 7.841, 3.465], [0.0, 0.0, 4.852], [0.0, 3.921, 4.852], [0.0, 7.841, 4.852], [-3.921, 3.921, 4.852], [-3.921, 7.841, 4.852], [-3.921, 11.762, 4.852], [-0.019, 1.945, 6.29], [-0.05, 5.89, 6.195], [0.035, 9.765, 6.274], [-4.09, 5.909, 6.232], [-3.942, 9.796, 6.214], [-3.748, 13.725, 6.196], [2.028, 5.872, 7.328], [-1.987, 9.741, 7.57], [-5.863, 9.718, 7.644], [1.967, 9.689, 7.75], [-1.423, 6.006, 8.188], [-2.353, 13.762, 8.204], [-3.806, 6.287, 8.573], [-5.878, 11.791, 8.723], [-1.901, 11.584, 9.022], [2.131, 7.57, 8.998], [-2.343, 3.84, 9.096], [-2.195, 8.21, 9.404], [-5.552, 8.087, 9.418], [0.002, 4.704, 9.78], [-0.082, 7.061, 10.003], [-3.627, 14.586, 10.201], [-4.083, 12.275, 10.195], [-0.201, 11.915, 10.714], [-2.633, 10.576, 11.27], [-3.837, 7.978, 11.258], [-1.427, 4.164, 11.552], [-6.583, 8.836, 11.71], [-0.874, 1.907, 11.627], [0.74, 5.94, 11.916], [1.305, 8.273, 12.371], [-1.027, 9.315, 12.366], [-5.624, 6.142, 12.318], [-4.679, 10.155, 12.38], [-3.371, 5.64, 12.376], [3.441, 7.272, 12.49], [1.105, 3.704, 12.406], [-4.212, 12.759, 12.52], [-1.356, 6.948, 12.602], [0.645, 10.826, 13.162], [-2.392, 5.148, 14.514], [-3.323, 14.777, 14.522], [-5.057, 10.862, 14.561], [-0.537, 8.851, 14.63], [-1.864, 11.872, 14.659], [-3.84, 7.905, 14.714], [1.17, 6.019, 14.912], [-0.668, 2.136, 14.774], [0.682, 10.853, 16.002], [-1.367, 6.948, 16.233], [-6.191, 8.912, 16.118], [-4.206, 12.827, 16.253], [0.9, 8.456, 17.066], [-1.059, 4.479, 16.986], [-5.941, 6.466, 16.999], [-3.997, 10.348, 17.014], [3.363, 7.464, 16.989], [1.412, 3.53, 17.02], [-3.52, 5.412, 17.029], [-1.54, 9.413, 17.075], [-0.803, 2.051, 17.891], [1.117, 5.983, 17.929], [-3.736, 7.894, 17.865], [-1.825, 11.862, 17.892], [-6.181, 8.907, 19.426], [-4.246, 12.834, 19.469], [-1.33, 6.952, 19.472], [0.647, 10.858, 19.408], [2.178, 7.918, 19.434], [0.149, 3.998, 19.439], [-4.669, 5.942, 19.437], [-2.821, 9.883, 19.432], [-0.81, 2.049, 20.998], [1.13, 5.967, 20.961], [-3.764, 7.921, 21.033], [-1.781, 11.839, 20.966], [3.354, 7.424, 21.832], [1.413, 3.507, 21.812], [-3.524, 5.475, 21.915], [-1.534, 9.379, 21.787], [-5.968, 6.464, 21.784], [-3.977, 10.375, 21.882], [-1.048, 4.503, 21.882], [0.907, 8.417, 21.822], [-6.15, 8.906, 22.719], [-4.214, 12.804, 22.746], [-1.398, 6.944, 22.744], [0.711, 10.873, 22.727]]}, "structure_relaxed_in_r2scan": {"lattice_angstrom": [[3.921, 7.841, 0.0], [-7.841, 7.841, 0.0], [-4.635, 1.75, 39.356]], "species": ["La", "La", "La", "La", "Pt", "Pt", "Pt", "Pt", "Pt", "Pt", "Si", "Pt", "Pt", "Si", "Si", "Pt", "Si", "Si", "Pt", "Si", "Ge", "Pt", "Pt", "Ge", "Ge", "Pt", "Pt", "Ge", "Ge", "Pt", "Pt", "Ge", "Si", "Si", "Si", "Si", "Si", "Si", "Ge", "Ge", "Ge", "Ge", "Ge", "Ge", "Si", "Si", "Si", "Si", "Si", "Si", "Ge", "Ge", "Ge", "Ge", "Ge", "Ge", "Si", "Si", "Si", "Si", "Si", "Si", "Ge", "Ge", "Ge", "Ge", "Ge", "Ge", "Si", "Si", "Si", "Si", "Si", "Si", "Ge", "Ge", "Ge", "Ge", "Ge", "Ge", "Si", "Si", "Si", "Si", "Si", "Si", "Ge", "Ge", "Ge", "Ge", "Ge", "Ge", "Si", "Si", "Si", "Si", "Si", "Si", "Ge", "Ge", "Ge", "Ge", "Ge", "Ge", "Si", "Si", "Si", "Si", "Si", "Si", "Pt", "Ge", "Ge", "Ge", "Ge", "Ge", "Ge", "Si", "Pt", "Pt", "Si", "Pt", "Pt", "Pt", "Pt", "Pt", "Si", "Si", "Pt", "Si", "Pt", "Si", "Si", "Si", "Pt", "Pt", "Pt", "Pt", "Pt", "Pt", "Pt", "Pt", "La", "La", "La", "La", "Pt", "Pt", "Pt", "Pt", "Pt", "Pt", "Pt", "Pt", "Pt", "Pt", "Pt", "Pt", "Pt", "Pt", "Pt", "Pt", "La", "La", "La", "La", "Pt", "Pt", "Pt", "Pt", "Pt", "Pt", "Pt", "Pt", "Pt", "Pt", "Pt", "Pt", "Pt", "Pt", "Pt", "Pt", "Pt", "Pt", "Pt", "Pt"], "cartesian_positions_angstrom": [[-2.058, 12.119, -15.335], [-4.025, 8.144, -15.246], [-0.968, 2.294, -15.28], [0.883, 6.282, -15.132], [-2.523, 5.176, -15.083], [-3.516, 14.954, -15.169], [-0.717, 9.149, -14.993], [-5.461, 11.099, -14.959], [-4.144, 13.02, -13.192], [-1.648, 7.28, -13.07], [-4.019, 10.633, -13.054], [0.042, 11.156, -13.118], [2.645, 7.92, -13.094], [-3.285, 5.593, -12.962], [-6.651, 7.342, -13.034], [-1.084, 4.32, -12.795], [1.321, 3.983, -12.841], [-1.822, 9.661, -12.938], [-5.956, 9.513, -12.286], [-2.026, 2.139, -12.212], [0.447, 7.715, -11.813], [-1.461, 13.449, -11.961], [1.939, 5.834, -11.059], [-3.268, 7.324, -10.973], [-3.64, 12.295, -10.836], [-3.748, 9.83, -10.558], [-0.037, 9.894, -10.553], [-0.241, 4.944, -10.438], [3.582, 7.838, -10.722], [-5.753, 7.634, -10.092], [-0.267, 2.478, -10.502], [-4.243, 4.478, -10.032], [-5.915, 9.997, -9.425], [-2.134, 5.814, -9.118], [-1.923, 9.786, -9.074], [-2.844, 13.719, -8.781], [1.823, 9.857, -9.082], [2.562, 5.919, -8.791], [-1.961, 7.814, -7.677], [-5.895, 8.023, -7.611], [-1.973, 11.725, -7.621], [1.928, 7.919, -7.611], [-5.846, 11.703, -7.644], [-2.001, 3.909, -7.58], [-0.032, 0.038, -6.247], [0.009, 3.917, -6.26], [-0.026, 7.825, -6.244], [-3.947, 3.937, -6.216], [-3.907, 7.834, -6.268], [-3.933, 11.733, -6.212], [0.0, 1.96, -4.852], [0.0, 5.881, -4.852], [0.0, 9.802, -4.852], [-3.921, 5.881, -4.852], [-3.921, 9.802, -4.852], [-3.921, 13.722, -4.852], [-1.96, 13.722, -3.465], [-5.881, 9.802, -3.465], [1.96, 5.881, -3.465], [1.96, 9.802, -3.465], [-1.96, 5.881, -3.465], [-1.96, 9.802, -3.465], [-5.881, 7.841, -2.079], [1.96, 3.921, -2.079], [1.96, 7.841, -2.079], [-1.96, 3.921, -2.079], [-1.96, 7.841, -2.079], [-1.96, 11.762, -2.079], [-3.921, 3.921, -0.693], [-3.921, 7.841, -0.693], [-3.921, 11.762, -0.693], [0.0, 0.0, -0.693], [0.0, 3.921, -0.693], [0.0, 7.841, -0.693], [-3.921, 5.881, 0.693], [-3.921, 9.802, 0.693], [-3.921, 13.722, 0.693], [0.0, 1.96, 0.693], [0.0, 5.881, 0.693], [0.0, 9.802, 0.693], [1.96, 9.802, 2.079], [-1.96, 5.881, 2.079], [-1.96, 9.802, 2.079], [-5.881, 5.881, 2.079], [-5.881, 9.802, 2.079], [1.96, 5.881, 2.079], [-1.96, 3.921, 3.465], [-1.96, 7.841, 3.465], [-1.96, 11.762, 3.465], [-5.881, 7.841, 3.465], [1.96, 3.921, 3.465], [1.96, 7.841, 3.465], [0.0, 0.0, 4.852], [0.0, 3.921, 4.852], [0.0, 7.841, 4.852], [-3.921, 3.921, 4.852], [-3.921, 7.841, 4.852], [-3.921, 11.762, 4.852], [-0.021, 1.944, 6.291], [-0.048, 5.893, 6.187], [0.028, 9.769, 6.272], [-4.171, 5.913, 6.232], [-3.942, 9.798, 6.211], [-3.751, 13.733, 6.193], [2.027, 5.887, 7.336], [-1.992, 9.784, 7.565], [-5.861, 9.74, 7.639], [1.957, 9.716, 7.747], [-1.422, 6.054, 8.178], [-2.358, 13.802, 8.209], [-3.779, 6.362, 8.554], [-5.861, 11.807, 8.737], [-1.936, 11.634, 9.012], [2.072, 7.6, 9.015], [-2.354, 3.887, 9.076], [-2.23, 8.302, 9.434], [-5.559, 8.108, 9.414], [0.015, 4.752, 9.728], [-0.151, 7.098, 10.02], [-3.66, 14.655, 10.182], [-4.091, 12.34, 10.227], [-0.206, 11.867, 10.696], [-2.633, 10.588, 11.245], [-3.877, 8.023, 11.276], [-1.406, 4.159, 11.485], [-6.621, 8.865, 11.713], [-0.921, 1.902, 11.68], [0.588, 5.873, 11.932], [1.292, 8.186, 12.373], [-0.993, 9.331, 12.302], [-5.613, 6.157, 12.345], [-4.67, 10.141, 12.399], [-3.389, 5.545, 12.401], [3.462, 7.25, 12.494], [1.106, 3.687, 12.47], [-4.154, 12.713, 12.588], [-1.436, 6.97, 12.583], [0.716, 10.785, 13.134], [-2.378, 5.118, 14.515], [-3.346, 14.727, 14.539], [-5.049, 10.853, 14.58], [-0.561, 8.838, 14.59], [-1.869, 11.823, 14.641], [-3.873, 7.854, 14.694], [1.233, 6.042, 14.906], [-0.649, 2.128, 14.826], [0.664, 10.838, 16.006], [-1.361, 6.931, 16.208], [-6.182, 8.888, 16.126], [-4.196, 12.809, 16.318], [0.907, 8.436, 17.028], [-1.043, 4.473, 16.982], [-5.93, 6.446, 16.991], [-3.983, 10.315, 17.007], [3.384, 7.459, 17.011], [1.425, 3.514, 16.995], [-3.506, 5.396, 17.015], [-1.53, 9.394, 17.069], [-0.809, 2.049, 17.897], [1.133, 5.965, 17.915], [-3.716, 7.872, 17.867], [-1.794, 11.84, 17.887], [-6.165, 8.89, 19.428], [-4.233, 12.819, 19.48], [-1.3, 6.944, 19.449], [0.649, 10.843, 19.434], [2.203, 7.897, 19.432], [0.182, 3.978, 19.437], [-4.657, 5.929, 19.434], [-2.831, 9.882, 19.438], [-0.797, 2.029, 20.992], [1.155, 5.946, 20.962], [-3.75, 7.907, 21.015], [-1.799, 11.841, 20.966], [3.344, 7.435, 21.911], [1.405, 3.499, 21.84], [-3.539, 5.457, 21.918], [-1.529, 9.397, 21.798], [-5.973, 6.464, 21.794], [-3.99, 10.345, 21.91], [-1.056, 4.482, 21.875], [0.899, 8.403, 21.801], [-6.176, 8.898, 22.728], [-4.225, 12.79, 22.742], [-1.392, 6.942, 22.655], [0.716, 10.852, 22.724]]}}, {"contact_face": "(11-20)", "contact_strains_percent": [-0.2, -6.7], "area_angstrom2": 76.9, "formula": "Ge46La10Pt47Si52", "electron_barrier_eV": 0.87, "hole_barrier_eV": 0.16, "interface_energy_J_per_m2": -0.77, "k_mesh": [4, 4, 1], "largest_force_eV_per_angstrom": 0.116, "relaxation_settled": true, "thickest_mixed_layer_angstrom": 3.5, "contact_atoms": 57, "contact_atoms_over_3.6_angstrom_from_the_semiconductors": 25, "structure_from_the_learned_potential": {"lattice_angstrom": [[3.921, 7.841, 0.0], [-7.841, 3.921, 0.0], [-1.682, 1.541, 40.313]], "species": ["La", "La", "Pt", "Pt", "Pt", "Pt", "Pt", "Pt", "Pt", "Pt", "Pt", "Pt", "Si", "Si", "Si", "La", "La", "Pt", "Pt", "Pt", "Si", "Ge", "Pt", "Pt", "Ge", "Si", "Si", "Pt", "Si", "Ge", "Ge", "Ge", "Si", "Si", "Si", "Si", "Si", "Ge", "Ge", "Ge", "Ge", "Ge", "Si", "Si", "Si", "Si", "Si", "Ge", "Ge", "Ge", "Ge", "Ge", "Si", "Si", "Si", "Si", "Si", "Ge", "Ge", "Ge", "Ge", "Ge", "Si", "Si", "Si", "Si", "Si", "Ge", "Ge", "Ge", "Ge", "Ge", "Si", "Si", "Si", "Si", "Si", "Ge", "Ge", "Ge", "Ge", "Ge", "Si", "Si", "Si", "Si", "Si", "Ge", "Ge", "Ge", "Ge", "Ge", "Si", "Si", "Si", "Si", "Si", "Ge", "Ge", "Ge", "Ge", "Ge", "Si", "Si", "Si", "Si", "Si", "Ge", "Ge", "Ge", "Pt", "Ge", "Pt", "Pt", "Si", "Ge", "Pt", "Ge", "Pt", "Pt", "Pt", "La", "Si", "Si", "Si", "La", "Si", "Pt", "Pt", "Pt", "Pt", "Pt", "Pt", "Pt", "Pt", "Pt", "La", "Pt", "La", "Pt", "Pt", "Pt", "Pt", "La", "La", "Pt", "Pt", "Pt", "Pt", "Pt", "Pt", "Pt", "Pt", "Pt", "Pt"], "cartesian_positions_angstrom": [[0.844, 7.786, -16.962], [-1.114, 3.823, -16.811], [-1.773, 9.1, -16.596], [-3.724, 5.168, -16.578], [-6.406, 6.549, -16.547], [-6.036, 3.886, -16.464], [-4.117, 7.821, -16.391], [-4.502, 10.436, -16.31], [-1.913, 6.751, -15.309], [-3.835, 2.749, -15.265], [-0.188, 1.039, -14.99], [1.828, 4.819, -14.656], [-0.229, 5.64, -14.239], [2.374, 7.089, -14.07], [-2.094, 1.964, -13.993], [-5.012, 5.798, -13.93], [-2.615, 9.728, -13.846], [0.106, 8.045, -13.783], [-2.223, 4.456, -13.652], [-0.105, 2.656, -12.699], [-1.689, 6.788, -12.435], [1.601, 4.423, -12.108], [3.442, 7.791, -12.018], [-3.808, 7.805, -11.81], [-3.853, 3.847, -11.677], [1.05, 7.773, -11.609], [-1.371, 4.184, -11.451], [-0.013, 5.907, -10.633], [-3.996, 9.885, -10.565], [0.0, 1.721, -10.377], [0.101, 9.646, -10.331], [-3.955, 5.886, -10.259], [1.905, 5.889, -9.15], [-2.026, 9.762, -9.154], [-1.844, 5.904, -9.064], [-5.922, 5.888, -8.957], [-1.917, 1.997, -8.917], [-5.882, 3.868, -7.659], [-1.969, 7.86, -7.66], [1.94, 3.974, -7.646], [1.969, 7.805, -7.634], [-1.944, 3.983, -7.592], [-0.004, 7.85, -6.26], [-3.926, 3.919, -6.247], [-3.927, 7.844, -6.262], [0.001, -0.016, -6.248], [0.011, 3.931, -6.227], [-3.921, 1.96, -4.852], [-3.921, 5.881, -4.852], [-3.921, 9.802, -4.852], [0.0, 1.96, -4.852], [0.0, 5.881, -4.852], [1.96, 5.881, -3.465], [-1.96, 1.96, -3.465], [-1.96, 5.881, -3.465], [-1.96, 9.802, -3.465], [-5.881, 5.881, -3.465], [1.96, 7.841, -2.079], [-1.96, 3.921, -2.079], [-1.96, 7.841, -2.079], [-5.881, 3.921, -2.079], [1.96, 3.921, -2.079], [-3.921, 7.841, -0.693], [0.0, 0.0, -0.693], [0.0, 3.921, -0.693], [0.0, 7.841, -0.693], [-3.921, 3.921, -0.693], [-3.921, 9.802, 0.693], [0.0, 1.96, 0.693], [0.0, 5.881, 0.693], [-3.921, 1.96, 0.693], [-3.921, 5.881, 0.693], [-1.96, 5.881, 2.079], [-1.96, 9.802, 2.079], [-5.881, 5.881, 2.079], [1.96, 5.881, 2.079], [-1.96, 1.96, 2.079], [-1.96, 7.841, 3.465], [-5.881, 3.921, 3.465], [1.96, 3.921, 3.465], [1.96, 7.841, 3.465], [-1.96, 3.921, 3.465], [0.0, 3.921, 4.852], [0.0, 7.841, 4.852], [-3.921, 3.921, 4.852], [-3.921, 7.841, 4.852], [0.0, 0.0, 4.852], [-0.063, 5.868, 6.221], [-3.829, 1.97, 6.243], [-4.004, 5.879, 6.259], [-3.867, 9.792, 6.197], [0.001, 1.975, 6.301], [1.966, 5.8, 7.485], [-1.877, 9.834, 7.568], [-2.053, 5.866, 7.633], [-5.917, 5.906, 7.768], [-1.928, 2.001, 7.764], [1.984, 7.699, 8.887], [-1.963, 7.882, 8.933], [-5.901, 3.863, 9.057], [-5.844, 7.944, 9.112], [-1.98, 4.014, 9.191], [-0.026, 7.182, 10.141], [-3.969, 10.992, 10.264], [-3.802, 8.574, 10.353], [0.033, 4.663, 10.458], [-4.02, 3.995, 10.552], [0.67, 2.189, 11.846], [0.784, 8.65, 11.984], [-4.649, 5.775, 12.039], [3.3, 7.965, 12.394], [-1.22, 6.641, 12.427], [-3.35, 7.99, 12.628], [-4.154, 2.972, 12.667], [-2.588, 10.367, 12.702], [2.394, 5.382, 12.84], [-0.011, 4.407, 12.902], [-1.579, 2.468, 13.482], [0.852, 6.987, 13.84], [-3.079, 5.44, 14.005], [-1.726, 9.549, 14.82], [-5.806, 6.854, 15.166], [-3.946, 3.532, 15.168], [-1.008, 4.636, 15.166], [-2.197, 7.21, 15.309], [3.515, 7.28, 15.502], [0.487, 8.637, 15.455], [-1.886, 2.485, 16.039], [-0.183, 6.526, 16.419], [-3.543, 8.359, 16.731], [-5.476, 4.222, 16.732], [-0.261, 4.088, 17.524], [1.615, 8.138, 17.751], [0.121, 1.508, 17.715], [2.019, 5.444, 17.77], [-5.433, 6.74, 17.997], [-2.838, 5.367, 18.121], [-3.62, 10.72, 18.297], [-0.96, 9.396, 18.184], [-5.866, 4.549, 19.499], [-3.929, 8.373, 19.493], [-1.795, 2.522, 19.267], [0.051, 6.371, 19.263], [3.0, 7.431, 21.012], [1.072, 3.487, 20.843], [0.54, 8.65, 20.693], [-1.448, 4.727, 20.804], [-3.797, 3.443, 20.793], [-1.836, 7.392, 20.837], [-2.256, 10.04, 20.833], [-4.143, 6.081, 20.872], [-1.851, 2.444, 22.32], [0.2, 6.405, 22.244], [-5.794, 4.464, 22.264], [-3.901, 8.399, 22.25]]}, "structure_relaxed_in_r2scan": {"lattice_angstrom": [[3.921, 7.841, 0.0], [-7.841, 3.921, 0.0], [-1.849, 1.472, 40.308]], "species": ["La", "La", "Pt", "Pt", "Pt", "Pt", "Pt", "Pt", "Pt", "Pt", "Pt", "Pt", "Si", "Si", "Si", "La", "La", "Pt", "Pt", "Pt", "Si", "Ge", "Pt", "Pt", "Ge", "Si", "Si", "Pt", "Si", "Ge", "Ge", "Ge", "Si", "Si", "Si", "Si", "Si", "Ge", "Ge", "Ge", "Ge", "Ge", "Si", "Si", "Si", "Si", "Si", "Ge", "Ge", "Ge", "Ge", "Ge", "Si", "Si", "Si", "Si", "Si", "Ge", "Ge", "Ge", "Ge", "Ge", "Si", "Si", "Si", "Si", "Si", "Ge", "Ge", "Ge", "Ge", "Ge", "Si", "Si", "Si", "Si", "Si", "Ge", "Ge", "Ge", "Ge", "Ge", "Si", "Si", "Si", "Si", "Si", "Ge", "Ge", "Ge", "Ge", "Ge", "Si", "Si", "Si", "Si", "Si", "Ge", "Ge", "Ge", "Ge", "Ge", "Si", "Si", "Si", "Si", "Si", "Ge", "Ge", "Ge", "Pt", "Ge", "Pt", "Pt", "Si", "Ge", "Pt", "Ge", "Pt", "Pt", "Pt", "La", "Si", "Si", "Si", "La", "Si", "Pt", "Pt", "Pt", "Pt", "Pt", "Pt", "Pt", "Pt", "Pt", "La", "Pt", "La", "Pt", "Pt", "Pt", "Pt", "La", "La", "Pt", "Pt", "Pt", "Pt", "Pt", "Pt", "Pt", "Pt", "Pt", "Pt"], "cartesian_positions_angstrom": [[0.949, 7.844, -16.94], [-1.01, 3.882, -16.788], [-1.646, 9.179, -16.588], [-3.612, 5.251, -16.623], [-6.252, 6.615, -16.618], [-5.895, 3.965, -16.418], [-3.966, 7.881, -16.365], [-4.307, 10.491, -16.402], [-1.812, 6.802, -15.246], [-3.739, 2.874, -15.216], [-0.167, 1.147, -15.205], [1.969, 4.986, -14.79], [-0.096, 5.662, -14.202], [2.544, 7.208, -14.075], [-2.016, 1.945, -14.062], [-4.985, 5.846, -13.998], [-2.502, 9.779, -13.841], [0.199, 8.036, -13.711], [-2.073, 4.504, -13.56], [-0.129, 2.478, -12.694], [-1.792, 6.805, -12.548], [1.573, 4.362, -12.262], [3.438, 7.734, -11.886], [-3.852, 7.807, -11.799], [-3.897, 3.866, -11.74], [1.082, 7.731, -11.546], [-1.327, 3.989, -11.356], [-0.037, 5.853, -10.669], [-4.056, 9.792, -10.498], [-0.042, 1.711, -10.3], [0.082, 9.651, -10.338], [-3.956, 5.878, -10.266], [1.847, 5.852, -9.124], [-2.039, 9.743, -9.135], [-1.852, 5.899, -9.084], [-5.921, 5.898, -8.955], [-1.963, 1.985, -8.873], [-5.894, 3.864, -7.665], [-1.976, 7.839, -7.656], [1.913, 3.96, -7.62], [1.942, 7.776, -7.622], [-1.964, 3.992, -7.588], [-0.019, 7.844, -6.246], [-3.938, 3.92, -6.243], [-3.936, 7.845, -6.255], [-0.007, -0.022, -6.248], [-0.012, 3.927, -6.213], [-3.921, 1.96, -4.852], [-3.921, 5.881, -4.852], [-3.921, 9.802, -4.852], [0.0, 1.96, -4.852], [0.0, 5.881, -4.852], [1.96, 5.881, -3.465], [-1.96, 1.96, -3.465], [-1.96, 5.881, -3.465], [-1.96, 9.802, -3.465], [-5.881, 5.881, -3.465], [1.96, 7.841, -2.079], [-1.96, 3.921, -2.079], [-1.96, 7.841, -2.079], [-5.881, 3.921, -2.079], [1.96, 3.921, -2.079], [-3.921, 7.841, -0.693], [0.0, 0.0, -0.693], [0.0, 3.921, -0.693], [0.0, 7.841, -0.693], [-3.921, 3.921, -0.693], [-3.921, 9.802, 0.693], [0.0, 1.96, 0.693], [0.0, 5.881, 0.693], [-3.921, 1.96, 0.693], [-3.921, 5.881, 0.693], [-1.96, 5.881, 2.079], [-1.96, 9.802, 2.079], [-5.881, 5.881, 2.079], [1.96, 5.881, 2.079], [-1.96, 1.96, 2.079], [-1.96, 7.841, 3.465], [-5.881, 3.921, 3.465], [1.96, 3.921, 3.465], [1.96, 7.841, 3.465], [-1.96, 3.921, 3.465], [0.0, 3.921, 4.852], [0.0, 7.841, 4.852], [-3.921, 3.921, 4.852], [-3.921, 7.841, 4.852], [0.0, 0.0, 4.852], [-0.06, 5.868, 6.226], [-3.839, 1.973, 6.235], [-3.998, 5.881, 6.249], [-3.876, 9.796, 6.193], [0.005, 1.98, 6.288], [1.969, 5.809, 7.49], [-1.889, 9.838, 7.544], [-2.055, 5.874, 7.615], [-5.913, 5.916, 7.75], [-1.929, 2.021, 7.733], [2.01, 7.73, 8.869], [-1.982, 7.894, 8.902], [-5.908, 3.871, 9.035], [-5.859, 7.954, 9.124], [-1.978, 4.023, 9.179], [-0.021, 7.22, 10.078], [-3.955, 11.003, 10.257], [-3.799, 8.596, 10.336], [0.004, 4.74, 10.434], [-4.021, 3.959, 10.531], [0.778, 2.166, 11.974], [0.828, 8.608, 11.966], [-4.558, 5.778, 12.014], [3.394, 7.988, 12.417], [-1.174, 6.66, 12.364], [-3.305, 8.008, 12.597], [-4.115, 2.925, 12.666], [-2.546, 10.338, 12.726], [2.422, 5.316, 12.963], [-0.02, 4.363, 12.865], [-1.545, 2.392, 13.473], [0.883, 6.956, 13.805], [-3.01, 5.428, 13.968], [-1.703, 9.564, 14.902], [-5.721, 6.833, 15.117], [-3.932, 3.543, 15.134], [-0.962, 4.588, 15.135], [-2.156, 7.212, 15.257], [3.492, 7.265, 15.493], [0.504, 8.593, 15.434], [-1.912, 2.495, 16.047], [-0.164, 6.472, 16.377], [-3.525, 8.31, 16.714], [-5.488, 4.202, 16.699], [-0.262, 4.067, 17.544], [1.608, 8.107, 17.722], [0.114, 1.486, 17.703], [2.027, 5.424, 17.76], [-5.434, 6.727, 17.967], [-2.844, 5.35, 18.14], [-3.601, 10.688, 18.26], [-0.963, 9.37, 18.194], [-5.874, 4.536, 19.472], [-3.962, 8.366, 19.492], [-1.786, 2.489, 19.277], [0.046, 6.357, 19.25], [2.991, 7.385, 20.95], [1.073, 3.468, 20.814], [0.496, 8.644, 20.705], [-1.462, 4.725, 20.803], [-3.815, 3.443, 20.774], [-1.859, 7.381, 20.823], [-2.264, 10.028, 20.821], [-4.166, 6.075, 20.876], [-1.829, 2.413, 22.242], [0.202, 6.39, 22.214], [-5.824, 4.452, 22.264], [-3.886, 8.385, 22.277]]}}, {"contact_face": "(10-10)", "contact_strains_percent": [2.2, -5.3], "area_angstrom2": 92.2, "formula": "Ge48La13Pt70Si56", "electron_barrier_eV": 0.79, "hole_barrier_eV": 0.24, "interface_energy_J_per_m2": -0.7, "rough_electron_barriers_at_the_semiconductors_upper_and_lower_faces_from_the_field_in_its_middle_eV": [0.63, 0.96], "k_mesh": [6, 2, 1], "largest_force_eV_per_angstrom": 0.172, "relaxation_settled": true, "thickest_mixed_layer_angstrom": 4.4, "contact_atoms": 83, "contact_atoms_over_3.6_angstrom_from_the_semiconductors": 38, "structure_from_the_learned_potential": {"lattice_angstrom": [[3.921, 3.921, 0.0], [-11.762, 11.762, 0.0], [-2.413, 4.586, 39.965]], "species": ["La", "La", "La", "La", "Pt", "Pt", "Pt", "Si", "Si", "Si", "Pt", "Pt", "Pt", "Si", "Pt", "Pt", "Si", "Pt", "Pt", "Si", "Pt", "Pt", "Si", "Ge", "Pt", "Ge", "Ge", "Ge", "Pt", "Pt", "Pt", "Pt", "Pt", "Ge", "Ge", "Si", "Si", "Si", "Si", "Si", "Si", "Ge", "Ge", "Ge", "Ge", "Ge", "Ge", "Si", "Si", "Si", "Si", "Si", "Si", "Ge", "Ge", "Ge", "Ge", "Ge", "Ge", "Si", "Si", "Si", "Si", "Si", "Si", "Ge", "Ge", "Ge", "Ge", "Ge", "Ge", "Si", "Si", "Si", "Si", "Si", "Si", "Ge", "Ge", "Ge", "Ge", "Ge", "Ge", "Si", "Si", "Si", "Si", "Si", "Si", "Ge", "Ge", "Ge", "Ge", "Ge", "Ge", "Si", "Si", "Si", "Si", "Si", "Si", "Ge", "Ge", "Ge", "Ge", "Ge", "Ge", "Si", "Si", "Si", "Si", "Si", "Si", "Ge", "Ge", "Ge", "Ge", "Ge", "Ge", "La", "Si", "Si", "Pt", "Pt", "Pt", "Si", "Pt", "Pt", "Si", "Pt", "Pt", "Si", "Pt", "Pt", "Si", "Pt", "Pt", "Pt", "Si", "Pt", "Pt", "Pt", "Pt", "La", "La", "La", "La", "Pt", "Pt", "Pt", "Pt", "Pt", "Pt", "Pt", "Pt", "Pt", "Pt", "Pt", "Pt", "Pt", "Pt", "Pt", "Pt", "La", "La", "La", "La", "Pt", "Pt", "Pt", "Pt", "Pt", "Pt", "Pt", "Pt", "Pt", "Pt", "Pt", "Pt", "Pt", "Pt", "Pt", "Pt", "Pt", "Pt", "Pt", "Pt"], "cartesian_positions_angstrom": [[-2.497, 7.044, -16.232], [0.515, 4.04, -16.195], [-8.426, 12.9, -16.117], [-5.528, 9.858, -15.98], [-8.929, 9.452, -15.658], [-6.158, 6.357, -15.635], [-2.596, 3.868, -15.452], [-1.227, 1.894, -14.813], [-4.436, 5.084, -14.536], [-1.711, 5.12, -13.741], [-7.598, 11.006, -13.723], [0.841, 1.646, -13.626], [-4.374, 7.342, -13.684], [-3.097, 9.416, -13.624], [2.65, 3.741, -13.569], [-7.25, 8.068, -13.606], [-5.675, 12.39, -13.632], [0.614, 5.748, -13.521], [-1.645, 7.447, -13.097], [-8.444, 13.203, -13.002], [-10.263, 10.655, -13.042], [-5.187, 9.987, -12.67], [0.535, 3.669, -12.399], [-5.818, 7.796, -11.554], [-1.482, 4.751, -11.479], [0.103, 0.333, -11.403], [-3.867, 4.078, -11.382], [-8.171, 11.31, -11.282], [-2.617, 9.156, -11.132], [-7.835, 13.678, -10.639], [-3.83, 6.46, -10.586], [-7.821, 9.089, -10.454], [0.07, 2.498, -10.4], [-4.396, 10.59, -10.306], [0.111, 5.976, -9.994], [-5.925, 13.621, -9.18], [-9.71, 13.761, -9.201], [-5.585, 5.892, -9.074], [-2.108, 5.899, -9.05], [-6.179, 9.791, -8.925], [-1.71, 1.982, -8.931], [-9.79, 11.749, -7.768], [-1.898, 7.866, -7.646], [2.016, 3.886, -7.638], [-5.885, 7.811, -7.622], [-6.008, 11.796, -7.584], [-1.975, 3.963, -7.59], [-7.888, 7.822, -6.265], [-7.937, 11.772, -6.232], [0.008, 7.833, -6.208], [-3.896, 7.859, -6.265], [0.059, -0.012, -6.278], [0.03, 3.935, -6.261], [-7.841, 9.802, -4.852], [-7.841, 13.722, -4.852], [-3.921, 5.881, -4.852], [-3.921, 9.802, -4.852], [0.0, 1.96, -4.852], [0.0, 5.881, -4.852], [-5.881, 5.881, -3.465], [-5.881, 9.802, -3.465], [1.96, 5.881, -3.465], [-1.96, 5.881, -3.465], [-9.802, 9.802, -3.465], [1.96, 1.96, -3.465], [-5.881, 7.841, -2.079], [-5.881, 11.762, -2.079], [-1.96, 3.921, -2.079], [-1.96, 7.841, -2.079], [-9.802, 11.762, -2.079], [1.96, 3.921, -2.079], [0.0, 7.841, -0.693], [-3.921, 7.841, -0.693], [0.0, 0.0, -0.693], [0.0, 3.921, -0.693], [-3.921, 11.762, -0.693], [-7.841, 11.762, -0.693], [-3.921, 5.881, 0.693], [-3.921, 9.802, 0.693], [0.0, 1.96, 0.693], [0.0, 5.881, 0.693], [-7.841, 9.802, 0.693], [-7.841, 13.722, 0.693], [1.96, 5.881, 2.079], [-1.96, 5.881, 2.079], [-9.802, 9.802, 2.079], [1.96, 1.96, 2.079], [-5.881, 5.881, 2.079], [-5.881, 9.802, 2.079], [-1.96, 3.921, 3.465], [-1.96, 7.841, 3.465], [-9.802, 11.762, 3.465], [1.96, 3.921, 3.465], [-5.881, 7.841, 3.465], [-5.881, 11.762, 3.465], [0.0, 0.0, 4.852], [0.0, 3.921, 4.852], [-3.921, 11.762, 4.852], [-7.841, 11.762, 4.852], [0.0, 7.841, 4.852], [-3.921, 7.841, 4.852], [-0.073, 1.964, 6.206], [0.074, 5.871, 6.195], [-7.78, 9.789, 6.281], [-7.921, 13.724, 6.272], [-3.898, 5.895, 6.251], [-3.877, 9.792, 6.262], [-1.852, 5.883, 7.546], [-9.82, 9.844, 7.601], [1.951, 5.811, 7.676], [1.804, 2.048, 7.631], [-1.931, 9.771, 7.677], [-5.785, 9.744, 7.747], [-1.974, 3.937, 8.89], [-10.183, 11.846, 8.962], [-1.654, 7.781, 9.012], [-6.011, 11.819, 9.051], [-5.691, 7.677, 9.225], [1.697, 3.918, 9.203], [-7.907, 9.919, 10.068], [-8.515, 12.945, 10.447], [-3.583, 7.053, 10.366], [-3.701, 4.575, 10.517], [-0.338, 4.394, 10.591], [-8.017, 15.235, 10.587], [-5.009, 11.308, 11.428], [-2.38, 2.377, 11.545], [-6.543, 7.368, 11.632], [-1.798, 8.911, 11.679], [-4.152, 8.98, 11.873], [-1.274, 6.612, 12.154], [-0.487, 1.223, 12.323], [-9.875, 12.55, 12.433], [1.65, 3.59, 12.404], [-7.424, 12.129, 12.451], [-9.515, 9.629, 12.523], [-6.598, 9.941, 12.661], [-4.054, 6.379, 12.696], [-0.989, 3.83, 12.823], [-2.272, 5.15, 14.278], [0.274, 2.214, 14.328], [-5.584, 7.992, 14.296], [-8.321, 11.219, 14.434], [-7.934, 14.506, 14.626], [0.9, 5.779, 14.633], [-4.794, 11.591, 14.667], [-2.108, 8.549, 14.684], [-0.961, 3.76, 16.089], [-3.979, 6.59, 15.866], [-6.841, 9.655, 15.964], [-9.884, 12.549, 16.029], [-0.552, 1.28, 16.859], [-3.477, 4.17, 16.768], [-6.39, 7.197, 16.887], [-9.309, 10.092, 16.876], [1.439, 3.189, 16.966], [-1.591, 6.15, 16.964], [-4.426, 9.071, 16.824], [-7.419, 12.066, 16.932], [0.921, 5.654, 17.707], [-1.958, 8.663, 17.682], [-4.957, 11.544, 17.694], [-7.831, 14.546, 17.714], [-1.028, 3.72, 19.313], [-3.937, 6.698, 19.235], [-6.909, 9.597, 19.286], [-9.816, 12.579, 19.314], [2.512, 4.292, 19.322], [-0.48, 7.194, 19.257], [-3.511, 10.044, 19.256], [-6.398, 13.067, 19.307], [0.935, 5.688, 20.863], [-1.968, 8.652, 20.811], [-4.929, 11.549, 20.826], [-7.873, 14.52, 20.944], [1.402, 3.228, 21.738], [-1.53, 6.185, 21.658], [-4.417, 9.089, 21.694], [-7.394, 12.029, 21.727], [-0.566, 1.289, 21.838], [-3.42, 4.284, 21.632], [-6.328, 7.199, 21.639], [-9.295, 10.098, 21.706], [-1.057, 3.805, 22.638], [-3.888, 6.629, 22.812], [-6.828, 9.581, 22.764], [-9.856, 12.535, 22.618]]}, "structure_relaxed_in_r2scan": {"lattice_angstrom": [[3.921, 3.921, 0.0], [-11.762, 11.762, 0.0], [-2.488, 4.541, 39.855]], "species": ["La", "La", "La", "La", "Pt", "Pt", "Pt", "Si", "Si", "Si", "Pt", "Pt", "Pt", "Si", "Pt", "Pt", "Si", "Pt", "Pt", "Si", "Pt", "Pt", "Si", "Ge", "Pt", "Ge", "Ge", "Ge", "Pt", "Pt", "Pt", "Pt", "Pt", "Ge", "Ge", "Si", "Si", "Si", "Si", "Si", "Si", "Ge", "Ge", "Ge", "Ge", "Ge", "Ge", "Si", "Si", "Si", "Si", "Si", "Si", "Ge", "Ge", "Ge", "Ge", "Ge", "Ge", "Si", "Si", "Si", "Si", "Si", "Si", "Ge", "Ge", "Ge", "Ge", "Ge", "Ge", "Si", "Si", "Si", "Si", "Si", "Si", "Ge", "Ge", "Ge", "Ge", "Ge", "Ge", "Si", "Si", "Si", "Si", "Si", "Si", "Ge", "Ge", "Ge", "Ge", "Ge", "Ge", "Si", "Si", "Si", "Si", "Si", "Si", "Ge", "Ge", "Ge", "Ge", "Ge", "Ge", "Si", "Si", "Si", "Si", "Si", "Si", "Ge", "Ge", "Ge", "Ge", "Ge", "Ge", "La", "Si", "Si", "Pt", "Pt", "Pt", "Si", "Pt", "Pt", "Si", "Pt", "Pt", "Si", "Pt", "Pt", "Si", "Pt", "Pt", "Pt", "Si", "Pt", "Pt", "Pt", "Pt", "La", "La", "La", "La", "Pt", "Pt", "Pt", "Pt", "Pt", "Pt", "Pt", "Pt", "Pt", "Pt", "Pt", "Pt", "Pt", "Pt", "Pt", "Pt", "La", "La", "La", "La", "Pt", "Pt", "Pt", "Pt", "Pt", "Pt", "Pt", "Pt", "Pt", "Pt", "Pt", "Pt", "Pt", "Pt", "Pt", "Pt", "Pt", "Pt", "Pt", "Pt"], "cartesian_positions_angstrom": [[-2.43, 7.047, -16.225], [0.55, 4.102, -16.182], [-8.395, 12.901, -16.128], [-5.443, 9.87, -15.999], [-8.843, 9.464, -15.636], [-6.04, 6.438, -15.568], [-2.505, 3.838, -15.377], [-1.129, 1.913, -14.761], [-4.33, 5.096, -14.53], [-1.683, 5.164, -13.698], [-7.538, 11.049, -13.692], [0.939, 1.668, -13.598], [-4.237, 7.382, -13.705], [-2.956, 9.426, -13.614], [2.722, 3.792, -13.497], [-7.137, 8.169, -13.605], [-5.587, 12.403, -13.614], [0.667, 5.725, -13.468], [-1.487, 7.478, -13.056], [-8.362, 13.232, -13.014], [-10.198, 10.699, -13.059], [-5.024, 10.062, -12.749], [0.58, 3.651, -12.353], [-5.781, 7.953, -11.519], [-1.333, 4.844, -11.441], [0.142, 0.295, -11.352], [-3.766, 4.274, -11.345], [-8.324, 11.323, -11.294], [-2.673, 9.156, -11.146], [-7.894, 13.641, -10.593], [-3.881, 6.578, -10.48], [-7.905, 9.146, -10.423], [0.097, 2.456, -10.372], [-4.385, 10.633, -10.272], [0.184, 6.176, -9.988], [-5.998, 13.606, -9.113], [-9.727, 13.714, -9.102], [-5.642, 5.88, -9.077], [-2.1, 5.893, -9.066], [-6.183, 9.78, -8.947], [-1.68, 1.978, -8.88], [-9.806, 11.708, -7.718], [-1.898, 7.864, -7.647], [1.993, 3.885, -7.617], [-5.897, 7.806, -7.637], [-6.035, 11.757, -7.574], [-1.959, 3.977, -7.586], [-7.898, 7.825, -6.262], [-7.939, 11.767, -6.203], [0.016, 7.831, -6.209], [-3.91, 7.85, -6.259], [0.036, -0.017, -6.249], [0.023, 3.941, -6.239], [-7.841, 9.802, -4.852], [-7.841, 13.722, -4.852], [-3.921, 5.881, -4.852], [-3.921, 9.802, -4.852], [0.0, 1.96, -4.852], [0.0, 5.881, -4.852], [-5.881, 5.881, -3.465], [-5.881, 9.802, -3.465], [1.96, 5.881, -3.465], [-1.96, 5.881, -3.465], [-9.802, 9.802, -3.465], [1.96, 1.96, -3.465], [-5.881, 7.841, -2.079], [-5.881, 11.762, -2.079], [-1.96, 3.921, -2.079], [-1.96, 7.841, -2.079], [-9.802, 11.762, -2.079], [1.96, 3.921, -2.079], [0.0, 7.841, -0.693], [-3.921, 7.841, -0.693], [0.0, 0.0, -0.693], [0.0, 3.921, -0.693], [-3.921, 11.762, -0.693], [-7.841, 11.762, -0.693], [-3.921, 5.881, 0.693], [-3.921, 9.802, 0.693], [0.0, 1.96, 0.693], [0.0, 5.881, 0.693], [-7.841, 9.802, 0.693], [-7.841, 13.722, 0.693], [1.96, 5.881, 2.079], [-1.96, 5.881, 2.079], [-9.802, 9.802, 2.079], [1.96, 1.96, 2.079], [-5.881, 5.881, 2.079], [-5.881, 9.802, 2.079], [-1.96, 3.921, 3.465], [-1.96, 7.841, 3.465], [-9.802, 11.762, 3.465], [1.96, 3.921, 3.465], [-5.881, 7.841, 3.465], [-5.881, 11.762, 3.465], [0.0, 0.0, 4.852], [0.0, 3.921, 4.852], [-3.921, 11.762, 4.852], [-7.841, 11.762, 4.852], [0.0, 7.841, 4.852], [-3.921, 7.841, 4.852], [-0.068, 1.966, 6.191], [0.059, 5.876, 6.184], [-7.796, 9.794, 6.273], [-7.926, 13.724, 6.263], [-3.903, 5.904, 6.26], [-3.885, 9.798, 6.267], [-1.855, 5.922, 7.55], [-9.832, 9.862, 7.578], [1.955, 5.861, 7.642], [1.809, 2.058, 7.614], [-1.943, 9.801, 7.686], [-5.814, 9.763, 7.73], [-1.956, 3.97, 8.881], [-10.155, 11.87, 8.961], [-1.635, 7.825, 9.023], [-6.037, 11.841, 9.049], [-5.621, 7.7, 9.254], [1.706, 3.959, 9.127], [-7.953, 9.912, 10.08], [-8.374, 12.968, 10.34], [-3.512, 7.03, 10.401], [-3.67, 4.557, 10.554], [-0.281, 4.306, 10.567], [-8.025, 15.296, 10.536], [-4.972, 11.284, 11.413], [-2.339, 2.304, 11.501], [-6.522, 7.369, 11.633], [-1.787, 8.893, 11.671], [-4.121, 8.981, 11.863], [-1.22, 6.597, 12.151], [-0.452, 1.167, 12.344], [-9.841, 12.48, 12.289], [1.67, 3.551, 12.407], [-7.41, 12.146, 12.434], [-9.441, 9.57, 12.559], [-6.575, 9.944, 12.628], [-4.034, 6.352, 12.704], [-1.016, 3.819, 12.772], [-2.27, 5.083, 14.263], [0.302, 2.153, 14.307], [-5.515, 8.03, 14.264], [-8.315, 11.22, 14.395], [-7.918, 14.484, 14.677], [0.906, 5.714, 14.665], [-4.802, 11.51, 14.719], [-2.08, 8.503, 14.695], [-0.978, 3.673, 16.041], [-3.966, 6.546, 15.828], [-6.888, 9.596, 15.92], [-9.865, 12.523, 16.018], [-0.546, 1.214, 16.836], [-3.472, 4.133, 16.755], [-6.39, 7.144, 16.832], [-9.34, 10.047, 16.814], [1.425, 3.158, 16.926], [-1.566, 6.092, 16.895], [-4.457, 9.043, 16.772], [-7.424, 11.997, 16.934], [0.929, 5.619, 17.693], [-1.98, 8.597, 17.63], [-4.938, 11.527, 17.68], [-7.86, 14.476, 17.696], [-1.019, 3.675, 19.27], [-3.96, 6.652, 19.165], [-6.897, 9.574, 19.224], [-9.816, 12.505, 19.279], [2.504, 4.23, 19.288], [-0.508, 7.148, 19.206], [-3.517, 9.987, 19.196], [-6.385, 13.033, 19.27], [0.934, 5.646, 20.791], [-1.988, 8.612, 20.756], [-4.896, 11.522, 20.766], [-7.866, 14.47, 20.894], [1.396, 3.178, 21.669], [-1.541, 6.133, 21.558], [-4.445, 9.05, 21.623], [-7.385, 11.968, 21.657], [-0.552, 1.256, 21.748], [-3.439, 4.252, 21.545], [-6.318, 7.161, 21.596], [-9.284, 10.054, 21.658], [-1.071, 3.753, 22.56], [-3.857, 6.583, 22.76], [-6.839, 9.541, 22.755], [-9.852, 12.499, 22.554]]}}], "notes_on_the_results": {"notes": ["at hole barriers under 0.13 eV the Fermi level is inside r²SCAN's own valence band, whose holes may hold the barrier up", "in all of its cells the two crystals have mixed, so the interface isn't abrupt: the barrier there is that of the mixed layer found, and not of the contact's own crystal and face, and the interface energy includes the heat of that reaction, as far as this thin cell and short search let it go", "the search could add or remove atoms at the chemical potentials given, as if from a reservoir, and the interface energy includes what that gained; had the two crystals been their only source, with pure elements left over, the same cells would give −0.39 J/m², or less if those elements reacted in turn"]}, "run_times": ["structure search with the learned potential PET-MAD, 4 runs (149 to 187 atoms): 710 to 1,040 s each on 16 vCPUs (AMD EPYC).", "r²SCAN relaxation in our DFT code, 4 runs (149 to 187 atoms): 304 to 713 s each on 16 vCPUs (AMD EPYC, Intel Xeon).", "r²SCAN single point in our DFT code (149 atoms): 846 s on 16 vCPUs (AMD EPYC).", "r²SCAN single point in our DFT code, 2 runs (186 to 187 atoms): 157 to 199 s each on 60 vCPUs (AMD EPYC, Intel Xeon).", "r²SCAN single point in our DFT code (155 atoms): 315 s on 16 vCPUs (AMD EPYC)."]}